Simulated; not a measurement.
{"formula": "NbCuAl", "space_group": "Amm2", "property": "orbital make-up of the electronic states", "method": {"name": "r²SCAN, with Löwdin's projections of the states", "program": "our DFT code", "known_error": "In our tests on 61 crystals, our DFT code and VASP agreed within 0.05 eV on a centre and 1 point on a share nine times in ten, but another choice of orbitals often changes a share by 10 to 60% of itself, and typically moves a centre by 0.1 eV, or by 0.3 for an early metal's d and 0.7 for a metal's p."}, "notes": ["Our DFT code projects the states on free atoms' orbitals, made orthogonal by Löwdin's method, and our own script averages over energy, so counts and shares are approximate.", "A shell's centre is the mean energy of the middle 80% of its filled states, over all its element's atoms, and its marks are the means around their 10% and 90% points. Its count includes its share of the bonds, so a formally empty shell has one too.", "Energies are from the Fermi level, and states are counted down to −12 eV, or −17 for Nb 4d and Al 3p. A shell may have gaps between its marks, so its centre is a mean and needn't be a level. Weight in a distant band can pull a mark far out, and the centre too.", "Densities of states are of both spins, and are converged to about 5%, except beside narrow peaks and in dips. Those at the Fermi level are averaged over about 0.1 eV, so beside a steep edge they take in its tail.", "The rest of the states lies in shells that aren't named, such as most elements' outer s, or in no orbital, as between the atoms. Most metals' empty p shells aren't projected on, so their neighbours' counts and shares take in part of that weight."], "structure": {"cell": {"a": 8.06, "b": 5.063, "c": 8.554}, "sites": [["Nb", "4c", 0.1821, 0, 0], ["Nb", "4c", 0.3121, 0, 0.3261], ["Cu", "2a", 0, 0, 0.492], ["Cu", "2b", 0.5, 0, 0.8236], ["Cu", "4d", 0, 0.2395, 0.2517], ["Al", "4c", 0.2368, 0, 0.668], ["Al", "4e", 0.5, 0.2419, 0.0685]], "relaxed_in": "r²SCAN", "starting_structure": "a calculated one from the Materials Project"}, "values": {"filled_shells": {"Nb 4d": {"electrons_per_atom": 4.4, "centre_eV": -1.62, "lower_mark_eV": -4.7, "upper_mark_eV": -0.3}, "Cu 3d": {"electrons_per_atom": 9.7, "centre_eV": -3.37, "lower_mark_eV": -4.4, "upper_mark_eV": -2.0}, "Al 3p": {"electrons_per_atom": 2.4, "centre_eV": -3.34, "lower_mark_eV": -7.1, "upper_mark_eV": -0.8}}, "states_at_the_fermi_level_per_eV_per_atom": 0.46, "mean_states_per_eV_per_atom_in_ranges_from_the_fermi_level": {"−1.5 to 0 eV": 0.89, "−0.3 to 0 eV": 0.89, "0 to 0.3 eV": 0.38, "0 to 1.5 eV": 0.35}, "shares_at_the_fermi_level_percent": {"Nb 4d": 67, "Al 3p": 12, "Cu 3d": 11, "the rest": 11}, "states_at_the_fermi_level_per_eV_per_atom_of_its_element": {"Nb 4d": 0.93, "Cu 3d": 0.15, "Al 3p": 0.16}}, "ground_state": {"method": "r²SCAN", "program": "our DFT code", "energy_above_hull_meV_per_atom": 35, "magnetic_order": "none"}, "notes_on_the_results": {"notes": ["Within 1.5 eV of the Fermi level the density of states, per eV and atom and averaged over about 0.1 eV, is highest (1.33) at −0.35 eV. It stays above half of that from −1.13 to −0.08 eV. Within 1.5 eV of the Fermi level it is lowest (0.25) at +1.05 eV.", "The remaining notes are on the crystal's structure and ground state.", "The crystal lies 35 meV per atom above another structure of this formula, one from our own calculations in space group Cmcm."]}, "run_times": {"this_property": ["Our DFT code, r²SCAN single point with density of states (12 atoms, 320 k-points, 1,800-point k-mesh for the density of states): 53 s on 16 vCPUs (AMD EPYC)."]}}